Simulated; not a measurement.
{"formula": "Mg4SnSe6", "space_group": "Cc", "property": "Mössbauer parameters", "of": {"nucleus": "119Sn"}, "method": {"name": "r²SCAN+rVV10", "program": "dft", "known_error": "In our tests its isomer shifts missed 27 measured ones by 0.12 mm/s on average, and its splittings were typically a quarter off, and too large for tin(II)."}, "notes": ["The parameters are for atoms at rest. Velocities are for the γ ray of 23.87 keV. The splitting has the sign of eQVzz, for the excited level's tabulated quadrupole moment Q of −132 mb (Stone, IAEA, INDC(NDS)-0833, 2021).", "The isomer shift is against CaSnO₃ or SnO₂, from the density at the nucleus by a straight line that is fitted to the measured shifts of 27 sites. How well it ranks similar crystals hasn't been tested.", "Spin–orbit coupling is left out, which can move the gradients at and beside Sn. In our tests it moved some heavy elements' by next to nothing, and Bi's in Bi₂Se₃ by over half.", "Where the asymmetry is near 1, the signs and Vzz's axis say little.", "The remaining notes are on the crystal's structure and ground state.", "The gap in r²SCAN+rVV10 is typically 20 to 30% too narrow, by our tests."], "structure": {"cell": {"a": 12.886, "b": 7.339, "c": 13.01, "beta": 108.16}, "sites": [["Mg", "4a", 0, 0.1007, 0], ["Mg", "4a", 0.1253, 0.1031, 0.7897], ["Mg", "4a", 0.152, 0.3814, 0.4848], ["Mg", "4a", 0.3499, 0.1494, 0.1223], ["Sn", "4a", 0.4153, 0.2772, 0.7435], ["Se", "4a", 0.0331, 0.2228, 0.5891], ["Se", "4a", 0.1172, 0.2661, 0.2883], ["Se", "4a", 0.1707, 0.266, 0.9825], ["Se", "4a", 0.3288, 0.0164, 0.8035], ["Se", "4a", 0.345, 0.2156, 0.5418], ["Se", "4a", 0.3928, 0.4018, 0.2919]], "relaxed_in": "r²SCAN+rVV10", "starting_structure": "a calculated one from the Alexandria database"}, "values": {"sites": {"Sn": {"isomer_shift_mm_per_s": 1.53, "quadrupole_splitting_mm_per_s": 0.65, "Vzz_1e21_V_per_m2": 6.82, "asymmetry": 0.97}}}, "ground_state": {"method": "r²SCAN+rVV10", "program": "dft", "energy_above_hull_meV_per_atom": 100, "magnetic_order": "none"}, "notes_on_the_results": {"notes": ["At Sn the asymmetry is so near 1 that the quadrupole splitting and Vzz have no sign.", "By Löwdin's projections, Sn's valence shell holds 1.23 s and 2.20 p electrons, of which the p orbital along the axis of Vzz holds 0.76 electrons, and the two across it 0.72 each on average. These counts move charge from anions to cations, so they compare only between sites with like neighbours, and to about 0.03 electron. In our tests an imbalance of under 0.2 electron followed the gradient poorly. In a few test crystals an s electron was worth about +3.6 mm/s of shift, and a p electron −0.4."]}, "run_times": {"this_property": ["r²SCAN+rVV10 single point with electric field gradients (22 atoms, 64 k-points): 32 s on 16 vCPUs (AMD EPYC).", "r²SCAN+rVV10 single point (22 atoms, 64 k-points): 42 s on 16 vCPUs (AMD EPYC).", "Together these used 20 vCPU-minutes."]}}